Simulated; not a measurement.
{"formula": "Sr2GeSe4", "space_group": "Ama2", "property": "point defect", "of": {"defect": "Ge vacancy"}, "method": {"name": "HSE06 supercell at one k-point, with the atoms held where r²SCAN+rVV10 left them after a search in PBEsol, and corrected for its size", "program": "VASP 6.6.1, with our DFT code for the band gap and the permittivities, and pydefect 0.10.1 for the correction", "known_error": "This sort of defect wasn't checked systematically, but donors' levels deeper than 0.1 eV were 0.3 eV from measured ones on average, and anion vacancies' 0.5 eV; it binds localised holes less deeply than our study in r²SCAN, by up to 2 eV in the widest gaps."}, "notes": ["Charges from +4 to −4 were calculated, in a supercell of 56 atoms whose images lie 12.7 Å apart. There, at one mean-value k-point, away from Γ, VASP relaxed 63 defect structures with PBEsol, and then, with r²SCAN+rVV10, the best at each charge that the defect held. A relaxation stops, often at its first step in the second functional, once it is predicted to gain under 4 meV more in the first or 8 meV in the second, and that gain is counted. One that runs out of steps may have up to 50 meV left. The size correction (after Kumagai and Oba) uses a static permittivity of 10.8 to 11.2 by axis.", "The remaining notes are on the crystal's structure and ground state.", "The gap in r²SCAN+rVV10 is typically 20 to 30% too narrow, by our tests."], "caution": "Some of these results are doubtful; see the notes after them.", "values": {"stable_charges": null, "transition_levels": null}, "structure": {"cell": {"a": 10.277, "b": 10.537, "c": 7.426}, "sites": [["Sr", "4a", 0, 0, 0], ["Sr", "4b", 0.25, 0.1921, 0.4456], ["Ge", "4b", 0.25, 0.2749, 0.9635], ["Se", "4b", 0.25, 0.0763, 0.8119], ["Se", "4b", 0.25, 0.4312, 0.7342], ["Se", "8c", 0.0605, 0.2828, 0.1435]], "relaxed_in": "r²SCAN+rVV10", "starting_structure": "a measured one from the Crystallography Open Database"}, "ground_state": {"method": "r²SCAN+rVV10", "program": "our DFT code", "energy_above_hull_meV_per_atom": 0, "magnetic_order": "none"}, "notes_on_the_results": {"notes": ["VASP then ran HSE06 on eight of the defect's structures and on the perfect cell, with the atoms held. Those are the states that were stable in r²SCAN or might become so, and the hybrid hasn't tested any other charge. The valence-band top is the perfect cell's highest level, moved by r²SCAN's step from its k-point to the true top, and the gap of 2.7 eV is HSE06's by our DFT code.", "Its levels in HSE06 aren't settled, since not every run finished soundly.", "Counting from the valence-band top, the study from r²SCAN+rVV10's energies, in the same gap, has (+2/+1) at 1.02 eV; (+1/0) at 1.23 eV; (0/−3) unsettled at 1.90 eV; (−3/−4) at 2.41 eV. That study's energy at a charge of −3 isn't plain r²SCAN's, whose self-interaction tends to spread a carrier. The trapped hole's energy is taken from its orbital, as calculated in the same structure without that carrier.", "These further numbers aren't settled. By HSE06's own states, at +2, +1, 0, −1, −2, −3 and −4, (+2/+1) lies 1.22 eV above the valence-band top, (+1/0) lies 1.27 eV above the valence-band top, (0/−2) lies 0.72 eV below the conduction-band bottom, the metastable (−3/−4) lies 0.58 eV below the conduction-band bottom and (−2/−4) lies 0.54 eV below the conduction-band bottom."]}, "run_times": {"this_property": ["Our DFT code, r²SCAN single point, 2 runs (14 atoms): 21 s (32 k-points) and 46 s (96 k-points) on 4 vCPUs (Intel Xeon Platinum 8488C).", "Our DFT code, r²SCAN single point with band energies (14 atoms, 32 k-points, bands at 54 k-points): 19 s on 16 vCPUs (AMD EPYC).", "Our DFT code, r²SCAN single point with band energies, 2 runs (14 atoms): 19 s (32 k-points, bands at 8 k-points) and 31 s (63 k-points, bands at 4 k-points) on 4 vCPUs (AMD EPYC).", "Our DFT code, HSE06 single point with band energies (14 atoms, 32 k-points, bands at 1 k-point): 2.8 min on 16 vCPUs (AMD EPYC).", "Our DFT code, r²SCAN DFPT Γ-point phonons, permittivity and Born charges with their ground state (14 atoms, 48 k-points, further k-points of its own for the field's response): 1.7 min on 16 vCPUs (AMD EPYC).", "pydefect, finite-size charge corrections, 79 runs: 2 to 4 s each on 4 vCPUs, summing to 3.1 min.", "Its runs, timed or not, include those on the perfect crystal, and the semilocal search for the defect's structures."]}}